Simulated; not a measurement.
{"formula": "Ca2ScOsO6", "space_group": "P2_1/c", "property": "refractive index and optical absorption", "method": {"name": "r²SCAN by independent particles, moved to HSE06's gap, without excitons, local fields, phonons or spin–orbit coupling", "program": "dft", "known_error": "We have no test on magnets, and in our tests on 54 other crystals with direct gaps over 1.2 eV, it missed the refractive index measured below the gap by 3% on average."}, "notes": ["Spin–orbit coupling, which is left out, may change the gap and this spectrum.", "The onsets share the error of HSE06's gap. In our one test on a magnet of a 4d or 5d metal HSE06's gap was about 2 eV wider than the measured one, and in 44 magnetic insulators of 3d metals it missed by 0.7 eV on average.", "Coordinates of k are in the reciprocal axes of the conventional cell.", "The remaining notes are on the crystal's structure and ground state.", "With spin–orbit coupling a gap in r²SCAN is usually too narrow, so it needn't be nearer the real one than the gap without.", "The magnetic orders were compared without spin–orbit coupling, which is strong on Os, and can change which is lowest.", "r²SCAN can choose the wrong magnetic order, or give one to a crystal that really has none."], "caution": "Some of these results are doubtful; see the notes after them.", "structure": {"cell": {"a": 5.449, "b": 5.615, "c": 9.495, "beta": 124.85}, "sites": [["Ca", "4e", 0.2627, 0.0529, 0.7497], ["Sc", "2a", 0, 0, 0], ["Os", "2d", 0.5, 0, 0.5], ["O", "4e", 0.1652, 0.0299, 0.2581], ["O", "4e", 0.2573, 0.6963, 0.0476], ["O", "4e", 0.3579, 0.2118, 0.0501]], "relaxed_in": "r²SCAN", "starting_structure": "a calculated one from the Materials Project"}, "values": {"refractive_index_at_long_wavelengths": 2.22, "electronic_permittivity": 4.92, "refractive_index_at_589_nm": 2.37, "refractive_index_at_589_nm_by_polarisation": {"at 14° from a": 2.32, "along b": 2.35, "at 21° from c": 2.43}, "birefringence_at_long_wavelengths": 0.053, "birefringence_at_589_nm": 0.11, "abbe_number": null, "onset_of_direct_absorption_at_1_per_μm_eV": 2.71, "onset_above_band_gap_eV": 0.61, "onset_of_direct_absorption_at_10_per_μm_eV": 2.91, "direct_absorption_at_589_nm_per_μm": 0, "efficiency_of_an_ideal_solar_cell_0.5_μm_thick_by_direct_absorption_percent": 7.0}, "ground_state": {"method": "r²SCAN", "program": "dft", "energy_above_hull_meV_per_atom": 0, "magnetic_order": "antiferromagnetic"}, "notes_on_the_results": {"notes": ["Every transition is moved up by 1.24 eV, which makes the least direct gap 2.38 eV, as in HSE06. The band gap in HSE06 is 2.11 eV, and without phonons nothing is absorbed between the two.", "The transition across r²SCAN's least direct gap, at the zone-boundary point k = (0, 0, 0.5), is weak: its Kane energy 2|p|²/m is 0.01 eV, as a mean over polarisations. The first transition at that point whose mean Kane energy is 1 eV or more lies 1.85 eV higher.", "Direct absorption that is under 1 per μm, but can still matter in a thick piece, begins at the least direct gap of 2.38 eV.", "Some polarisation reaches 1 per μm at 2.68 eV, and at 2.79 eV all of them do, a spread of 0.11 eV. The first polarisation lies at 16° from c and the last at 18° from a, 89° apart.", "Up to 9 eV, the mean ε₂, smoothed, has peaks of 5.5 at 3.1 eV and 6.4 at 5.1 eV.", "The mean index rises by 0.2080 from 656 to 486 nm, for an Abbe number of 6.6, which doesn't count, since the crystal absorbs at or near those wavelengths.", "Sunlight (AM1.5G) offers 12.4 mA/cm² above the band gap of 2.11 eV, of which a film 500 nm thick on a mirror, with no reflection at its front, absorbs 4.3 by direct transitions. With only the radiative loss of a perfect absorber with that gap, a film's efficiency would be 7.0%. That is as uncertain as the absorption near the edge.", "The shift exceeds the gap that it corrects, so the strength of the absorption near the edge is uncertain. Where that absorption is strong, the index is uncertain too, even at long wavelengths. In a magnet one shift for all transitions is crude, and those within an ion's own shell, which colour many such crystals, are missing. If p, d or f levels of Os form a band edge, spin–orbit coupling mixes them, which can brighten a weak or forbidden transition, though not one that parity forbids, and can shrink the spread between polarisations.", "The remaining notes are on the crystal's structure and ground state.", "Without a U, the gap in r²SCAN of a compound with moments on an open d shell can be several times too narrow."]}, "run_times": {"this_property": ["HSE06 single point with band energies (20 atoms, 36 k-points, bands at 8 k-points, spin-polarised): 73 s on 16 vCPUs (AMD EPYC).", "r²SCAN single point with independent-particle optics, 2 runs (20 atoms, 168 k-points, spin-polarised): 58 s (1 k-point for the optics, 66 empty bands) and 21 min (95 empty bands) on 16 vCPUs (AMD EPYC).", "Together these used 6.2 vCPU-hours."]}}